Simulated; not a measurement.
{"formula": "Sr3Ga2Al4", "space_group": "P-6m2", "property": "relaxed structure and formation energy", "method": {"name": "r²SCAN", "program": "dft", "known_error": "On alloys and other crystals with few anions or none in our tests, it missed measured formation enthalpies by 0.05 eV per atom and volumes by 1.5% on average. Its competing phases and elements may have used any of our builds. Put on one zero, their energies agreed within 0.13 meV per atom in nine of ten, but about one magnetic run in fifty ended in another state."}, "notes": ["The hull is built from a list of measured and predicted phases of these elements, in the same method. Most of those were relaxed by a learned potential and then loosely by DFT, which in a few left the potential's cell as it was.", "The states at the Fermi level are averaged over about 0.1 eV.", "A label such as Sr1 counts that element's sites, in the structure's order.", "The formation energy is relative to fcc Sr (ferromagnetic in r²SCAN, unlike the real metal; the moments lower that metal by about 8 meV per Sr atom), α-Ga and fcc Al.", "Our list of phases has no other structure of this formula, so none was compared."], "caution": "Some of these results are doubtful; see the notes after them.", "structure": {"cell": {"a": 4.459, "c": 28.496}, "sites": [["Sr", "2g", 0, 0, 0.0812], ["Sr", "2g", 0, 0, 0.2501], ["Sr", "2g", 0, 0, 0.4156], ["Ga", "1c", "1/3", "2/3", 0], ["Ga", "1e", "2/3", "1/3", 0], ["Ga", "2h", "1/3", "2/3", 0.3329], ["Al", "1d", "1/3", "2/3", 0.5], ["Al", "1f", "2/3", "1/3", 0.5], ["Al", "2h", "1/3", "2/3", 0.1655], ["Al", "2i", "2/3", "1/3", 0.1659], ["Al", "2i", "2/3", "1/3", 0.3328]], "relaxed_in": "r²SCAN", "before_relaxation": {"source": "a calculated one from the Alexandria database", "space_group": "P3m1", "cell": {"a": 4.573, "c": 26.397}, "sites": [["Sr", "1a", 0, 0, 0], ["Sr", "1a", 0, 0, 0.1636], ["Sr", "1a", 0, 0, 0.3315], ["Sr", "1a", 0, 0, 0.4972], ["Sr", "1a", 0, 0, 0.6652], ["Sr", "1a", 0, 0, 0.8313], ["Ga", "1b", "1/3", "2/3", 0.0877], ["Ga", "1b", "1/3", "2/3", 0.4181], ["Ga", "1b", "1/3", "2/3", 0.7515], ["Ga", "1c", "2/3", "1/3", 0.0766], ["Al", "1b", "1/3", "2/3", 0.245], ["Al", "1b", "1/3", "2/3", 0.5794], ["Al", "1b", "1/3", "2/3", 0.9136], ["Al", "1c", "2/3", "1/3", 0.2507], ["Al", "1c", "2/3", "1/3", 0.4117], ["Al", "1c", "2/3", "1/3", 0.5831], ["Al", "1c", "2/3", "1/3", 0.7458], ["Al", "1c", "2/3", "1/3", 0.9175]]}}, "values": {"formation_energy_eV_per_atom": -0.385, "energy_above_hull_meV_per_atom": 20, "cohesive_energy_eV_per_atom": 3.21, "band_gap_eV": 0.0, "states_at_fermi_level_per_eV_per_atom": 0.35, "unenhanced_sommerfeld_coefficient_mJ_per_K2_per_mol_of_atoms": 0.82, "density_g_per_cm3": 3.45, "volume_Å3_per_atom": 27.25, "magnetic_order": "ferrimagnetic", "kind_of_order_is_decided_in_this_method": false, "net_moment_μB_per_formula_unit": 0.08, "dimensions_of_bonding": 3, "is_polar": false, "nearest_neighbours_Å": {"Al–Al": 2.57, "Ga–Al": 2.57, "Ga–Ga": 2.57, "Sr–Ga": 3.46, "Sr–Al": 3.49}, "neighbours": {"Sr1": "6 Ga at 3.46 Å and 6 Al (3 at 3.52 and 3 at 3.53 Å)", "Sr2 and Sr3": "9 Al at 3.49 to 3.53 Å and 3 Ga at 3.49 Å", "Ga1 and Ga2": "3 Ga at 2.57 Å and 6 Sr at 3.46 Å", "Ga3": "3 Al at 2.57 Å and 6 Sr at 3.49 Å", "Al1, Al2, Al3 and Al4": "3 Al at 2.57 Å and 6 Sr at 3.52 to 3.53 Å", "Al5": "3 Ga at 2.57 Å and 6 Sr at 3.49 Å"}, "lowest_mixture_of_other_formulas": [{"formula": "SrGaAl", "space_group": "P-6m2", "share_of_atoms": 0.667, "formation_energy_eV_per_atom": -0.458, "structure_is_from": "the Materials Project"}, {"formula": "SrAl2", "space_group": "Imma", "share_of_atoms": 0.333, "formation_energy_eV_per_atom": -0.3, "structure_is_from": "the Materials Project"}], "energy_above_that_mixture_meV_per_atom": 20}, "notes_on_the_results": {"notes": ["DFT reaches this structure both by itself and after a learned potential has taken the relaxation's first steps. No distortion of lower symmetry was looked for, except any that an order of spins or orbitals brings, so the crystal may be unstable against one.", "The crystal's relaxation began in space group P3m1 with 18 atoms in the primitive cell, and ended within 0.03 Å of the higher symmetry of space group P-6m2.", "The magnetic order is undecided, since the lowest states are too close to rank with confidence. DFT often gives a metal weak moments that the real one lacks, so this one's may not be real."]}, "run_times": {"relaxation_and_ground_state": ["The learned potential PET-MAD, first guess at the structure, which DFT may not use (18 atoms): 15 s on 4 vCPUs (AMD EPYC).", "r²SCAN single point, 2 runs (18 atoms, 25 k-points, spin-polarised): 37 to 72 s each on 4 vCPUs (Intel Xeon).", "r²SCAN single point, 9 runs (light settings): from 5 s (18 atoms, 144 k-points) to 35 s (36 atoms, 64 k-points, spin-polarised) on 16 vCPUs, summing to 3.4 min.", "r²SCAN relaxation, 8 runs (18 atoms): from 14 s (36 k-points, spin-polarised, 2 steps) to 80 s (242 k-points, spin-polarised, 4 steps) on 16 vCPUs (Intel Xeon), summing to 4.9 min.", "r²SCAN single point with band energies (18 atoms, 242 k-points, bands at 60 k-points, spin-polarised): 44 s on 16 vCPUs (AMD EPYC).", "Together these used 2.6 vCPU-hours."]}}